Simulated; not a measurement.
{"formula": "SrPaO2N", "space_group": "I4/mcm", "property": "relaxed structure and formation energy", "method": {"name": "r²SCAN", "program": "dft", "known_error": "On compounds of Pa to Cm in our tests, with or without rVV10, it missed over 50 measured formation enthalpies by 0.07 to 0.08 eV per atom and 147 volumes by 2.2% on average. Its competing phases and elements may have used any of our builds. Put on one zero, their energies agreed within 0.13 meV per atom in nine of ten, but about one magnetic run in fifty ended in another state."}, "notes": ["A learned potential took the relaxation's first steps, and DFT finished it. No distortion of lower symmetry was looked for, except any that an order of spins or orbitals brings, so the crystal may be unstable against one.", "The values with spin–orbit coupling rest on a further run, with no atom moved. All the others leave it out. With Pa to Cm we haven't tested the coupling's effect on the formation energy against measurement, and it can differ much between functionals and between programs.", "The hull is built from a list of measured and predicted phases of these elements, in the same method. Most of those were relaxed by a learned potential and then loosely by DFT, which in a few left the potential's cell as it was.", "In our tests the cohesive energies of Th to Cm missed by up to 1 eV per atom.", "Our list of phases has no other structure of this formula, so none was compared.", "Few compounds of Pa have been made, so a missing competing phase is likelier than usual.", "Protactinium has no stable isotope, so this crystal is radioactive.", "Where empty 5f levels set the gap, that in r²SCAN can be far narrower than a hybrid functional's, and we haven't tested it against measurement.", "With spin–orbit coupling a gap in r²SCAN is usually too narrow, so it needn't be nearer the real one than the gap without."], "structure": {"cell": {"a": 6.062, "c": 8.697}, "sites": [["Sr", "4b", 0, 0.5, 0.25], ["Pa", "4c", 0, 0, 0], ["O", "8h", 0.1722, 0.6722, 0], ["N", "4a", 0, 0, 0.25]], "relaxed_in": "r²SCAN", "before_relaxation": {"source": "a calculated one from the Alexandria database", "space_group": "I4/mcm", "cell": {"a": 6.096, "c": 8.743}, "sites": [["Sr", "4b", 0, 0.5, 0.25], ["Pa", "4c", 0, 0, 0], ["O", "8h", 0.1735, 0.6735, 0], ["N", "4a", 0, 0, 0.25]]}}, "values": {"formation_energy_eV_per_atom": -2.978, "energy_above_hull_meV_per_atom": 25, "cohesive_energy_eV_per_atom": 6.71, "band_gap_eV": 2.08, "gap_is_direct": false, "least_direct_gap_eV": 2.14, "density_g_per_cm3": 7.58, "volume_Å3_per_atom": 15.98, "magnetic_order": "none", "formation_energy_with_spin_orbit_eV_per_atom": -2.995, "band_gap_with_spin_orbit_eV": 1.82, "least_direct_gap_with_spin_orbit_eV": 1.87, "dimensions_of_bonding": 3, "is_polar": false, "nearest_neighbours_Å": {"Pa–N": 2.17, "Pa–O": 2.24, "Sr–O": 2.63}, "neighbours": {"Sr": "4 O at 2.63 Å and 4 N at 3.03 Å", "Pa": "2 N at 2.17 Å and 4 O at 2.24 Å [PaN₂O₄ octahedron]", "O": "2 Pa at 2.24 Å (145° apart) and 2 Sr at 2.63 Å", "N": "2 Pa at 2.17 Å (180° apart) and 4 Sr at 3.03 Å"}, "shortest_distances_of_other_pairs_Å": {"Sr–Pa": 3.73}, "lowest_mixture_of_other_formulas": [{"formula": "PaON", "space_group": "Pnma", "share_of_atoms": 0.6, "formation_energy_eV_per_atom": -3.02, "structure_is_from": "Alexandria"}, {"formula": "SrO", "space_group": "Fm-3m", "share_of_atoms": 0.4, "formation_energy_eV_per_atom": -2.976, "structure_is_from": "the Materials Project"}], "energy_above_that_mixture_meV_per_atom": 25}, "notes_on_the_results": {"notes": ["Through its 4 O and 4 N, Sr shares edges with 6 Sr and 8 Pa, and corners with 4 Sr. Through its 4 O and 2 N, Pa shares edges with 8 Sr, and corners with 6 Pa (Pa–O/N–Pa 145 to 180°).", "The formation energy is relative to fcc Sr (ferromagnetic in r²SCAN, unlike the real metal; the moments lower that metal by about 8 meV per Sr atom), tetragonal Pa, O₂ molecules and N₂ molecules.", "No moments survive from a start with parallel spins.", "The band gap is indirect, from Γ to a point near k = (0, 0, 0.48). The least direct gap lies at Γ. Here k is in the reciprocal axes of the conventional cell."]}, "run_times": {"relaxation_and_ground_state": ["The learned potential PET-MAD, first guess at the structure, which DFT may not use (10 atoms): 10 s on 4 vCPUs (AMD EPYC).", "r²SCAN single point, 3 runs (10 atoms): from 8 s (75 k-points) to 15 s (75 k-points, spin-polarised) on 4 vCPUs (Intel Xeon), summing to 35 s.", "r²SCAN relaxation (10 atoms, 75 k-points, 7 steps): 14 s on 4 vCPUs (Intel Xeon).", "r²SCAN single point with band energies, 2 runs (10 atoms, 75 k-points): 12 s (bands at 9 k-points) and 17 s (bands at 60 k-points) on 4 vCPUs (Intel Xeon).", "r²SCAN+SOC single point with band energies (10 atoms, 75 k-points, bands at 11 k-points): 22 s on 4 vCPUs (Intel Xeon).", "r²SCAN+SOC single point with band energies (10 atoms, 75 k-points, with a search for the band edges over many further k-points): 10 s on 16 vCPUs (Intel Xeon).", "Together these used 10 vCPU-minutes."]}}